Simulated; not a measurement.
{"formula": "C8H8ClN3O5Ru", "space_group": "P-1", "property": "refractive index and optical absorption", "method": {"name": "r²SCAN+rVV10 by independent particles, moved to HSE06's gap, without excitons, local fields, phonons or spin–orbit coupling", "program": "dft", "known_error": "In our tests on three crystals of molecules or rare-gas atoms the refractive index was 6 to 9% too high, partly because their relaxed cells are denser than the measured ones."}, "notes": ["If this gap lies between the filled and the empty d levels of Ru, excitations within that shell can absorb light far below it.", "The onsets rest on HSE06's gap, which is too narrow in such crystals, and leave out excitons, which lower a real edge and so take back much of that error, or reverse it. In our two tests, that gap lay 0.3 and 0.4 eV above the measured edge of absorption.", "Coordinates of k are in the reciprocal axes of the conventional cell.", "The remaining notes are on the crystal's structure and ground state.", "In a crystal of molecules, the gap in r²SCAN+rVV10 was typically 35 to 45% narrower than by G₀W₀ in our tests."], "values": {"refractive_index_at_long_wavelengths": 1.86, "electronic_permittivity": 3.47, "refractive_index_at_589_nm": 1.93, "refractive_index_at_589_nm_by_polarisation": {"at 40° from c": 1.79, "at 49° from b": 1.9, "at 36° from a": 2.09}, "birefringence_at_long_wavelengths": 0.236, "birefringence_at_589_nm": 0.308, "abbe_number": 15, "onset_of_direct_absorption_at_1_per_μm_eV": 3.66, "onset_above_band_gap_eV": 0.3, "onset_of_direct_absorption_at_10_per_μm_eV": 3.7, "direct_absorption_at_589_nm_per_μm": 0, "efficiency_of_an_ideal_solar_cell_0.5_μm_thick_by_direct_absorption_percent": 0.8}, "structure": {"cell": {"a": 6.274, "b": 7.887, "c": 11.509, "alpha": 95.46, "beta": 89.7, "gamma": 93.92}, "sites": [["Ru", "2i", 0.0169, 0.2162, 0.2334], ["C", "2i", 0.0065, 0.4379, 0.6489], ["C", "2i", 0.1668, 0.2836, 0.105], ["C", "2i", 0.1864, 0.5079, 0.3975], ["C", "2i", 0.1998, 0.8972, 0.8602], ["C", "2i", 0.1893, 0.0061, 0.225], ["C", "2i", 0.263, 0.737, 0.128], ["C", "2i", 0.2807, 0.2968, 0.6933], ["C", "2i", 0.2935, 0.4556, 0.7548], ["O", "2i", 0.1307, 0.8799, 0.1424], ["O", "2i", 0.2639, 0.3255, 0.0263], ["O", "2i", 0.3388, 0.9643, 0.9144], ["O", "2i", 0.3425, 0.9925, 0.2891], ["O", "2i", 0.4079, 0.2956, 0.4002], ["N", "2i", 0.0992, 0.2885, 0.6278], ["N", "2i", 0.1233, 0.5417, 0.7264], ["N", "2i", 0.2323, 0.3563, 0.3566], ["H", "2i", 0.045, 0.1887, 0.57], ["H", "2i", 0.1878, 0.6503, 0.0587], ["H", "2i", 0.2676, 0.6747, 0.2084], ["H", "2i", 0.2844, 0.5848, 0.463], ["H", "2i", 0.3826, 0.1917, 0.6906], ["H", "2i", 0.4124, 0.5114, 0.8169], ["H", "2i", 0.4054, 0.1736, 0.3639], ["H", "2i", 0.4242, 0.7791, 0.1033], ["Cl", "2i", 0.1643, 0.882, 0.5945]], "relaxed_in": "r²SCAN+rVV10", "starting_structure": "a measured one from the Crystallography Open Database"}, "ground_state": {"method": "r²SCAN+rVV10", "program": "dft", "energy_above_hull_meV_per_atom": 246, "magnetic_order": "none"}, "notes_on_the_results": {"notes": ["Every transition is moved up by 0.82 eV, which makes the least direct gap 3.46 eV, as in HSE06. The band gap in HSE06 is 3.36 eV, and without phonons nothing is absorbed between the two.", "The transition across r²SCAN+rVV10's least direct gap, at the zone-boundary point k = (0.5, −0.5, 0), is forbidden or nearly so: its Kane energy 2|p|²/m is under 0.01 eV. The first transition at that point whose mean Kane energy is 1 eV or more lies 2.16 eV higher.", "Some polarisation reaches 1 per μm at 3.48 eV, and each has done so by 3.77 eV. But they don't all reach it at once until 4.36 eV.", "Up to 10 eV, the mean ε₂, smoothed by 0.1 eV, has 5 peaks, of which the lowest in energy and the most prominent are 4.1 at 3.9 eV, 3.2 at 5.8 eV, 3.9 at 6.9 eV and 3.7 at 7.8 eV."]}, "run_times": {"this_property": ["HSE06 single point with band energies (52 atoms, 18 k-points, bands at 7 k-points): 29 s on 32 vCPUs (AMD EPYC).", "r²SCAN+rVV10 single point with independent-particle optics (52 atoms, 36 k-points, 18-point k-mesh for the optics, 250 bands, k·p interpolation between the k-points): 32 s on 16 vCPUs (AMD EPYC).", "r²SCAN+rVV10 single point with independent-particle optics (52 atoms, 36 k-points, 1 k-point for the optics, 85 empty bands): 50 s on 16 vCPUs (Intel Xeon).", "Together these used 37 vCPU-minutes."]}}